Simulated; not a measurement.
{"material": "amorphous SiO₂/largely crystalline HfO₂ with an oxide layer of 75% V and 25% Ta", "family": "dipole layers between amorphous silica and largely crystalline hafnia", "design": {"dopant": "Ta", "codopant": "V", "share": 75}, "added_cations_1e14_per_cm2": {"Ta": 1.81, "V": 5.44}, "method": "Learned potentials made this structure. NEP89 quenched the two films, and PET-MAD relaxed them, and then, with every mass set to 25 u, melted the middle of the stack at 5000 K, held it at 3200 K for 4.5 ps, cooled it to 1400 K in 9 ps and then to 100 K, and relaxed it. r²SCAN at 500 eV (PAW, Γ point, dipole correction) then relaxed it for up to 12 steps, towards 0.12 eV/Å. Atoms tagged 0 stayed where the potentials put them, and those tagged 2 moved as one body. The undoped stacks' and crystalline oxides' values were calculated beforehand in the DFT code, with the same PAW files. A threshold shift is the vacuum step of a blank, which is the same stack with a layer of HfO₂, less this stack's.", "check_against_measurements": "This method missed its check: for six elements, differences between mean shifts were 0.32 V off, where 0.25 was allowed and predicting no change gives 0.44. That supports a large change's direction, and not its size. The other quantities are unchecked. No measured shift was compared for V.", "limits": "There is no silicon channel, gate metal or fixed charge, and the layer was put at the interface by hand. The potentials have no explicit long-range electrostatics. PET-MAD's energies favour large dipoles more than r²SCAN's do, so it probably exaggerates differences between layers. The slab's free faces can set its gap. The melt's height is fixed by an assumed volume for each oxide, which the added thickness mostly repeats.", "note": "This is one small glass. Its step scatters from glass to glass by 0.6 to 1.2 V, depending on the layer, so only the mean of many is a prediction. A state's shares are as the DFT code divides it among the atoms, and another division would give other shares.", "zero_of_the_shifts": "The blank only adds HfO₂ to HfO₂, which should shift nothing, yet its vacuum step lies 0.26 ± 0.05 V from that of the stack with no layer, for an unknown cause. So the zero of these shifts is unsure by about that much, and those from the blank were mostly more negative than the measured ones.", "threshold_shift_of_all_cells_V": {"mean": -0.383, "standard_error": 0.068, "cells": 124, "mean_from_the_stack_with_no_layer": -0.123}, "r2SCAN": {"vacuum_step_hafnia_less_silica_eV": -0.549, "slab_gap_eV": 1.697, "highest_filled_state_shares": {"Si": 0.0, "O": 0.94, "Hf": 0.04, "V": 0.01, "Ta": 0.01}, "lowest_empty_state_shares": {"Si": 0.0, "O": 0.26, "Hf": 0.01, "V": 0.71, "Ta": 0.01}, "threshold_shift_V": -1.426, "largest_force_left_eV_per_angstrom": 0.087, "dopants": {"Ta": {"effective_coordination_number": 5.25, "oxygen_bond_angstrom": 1.941, "share_of_its_oxygens_on_Si": 0.09, "share_of_its_oxygens_on_Hf": 0.45}, "V": {"effective_coordination_number": 3.72, "oxygen_bond_angstrom": 1.719, "share_of_its_oxygens_on_Si": 0.05, "share_of_its_oxygens_on_Hf": 0.43}}, "Si_O_Si_bridges": 47, "oxygens_on_one_Si": 2, "O_O_bonds": 0}, "structure_from_the_learned_potentials": {"cell_angstrom": [10.5, 10.5, 30.0], "elements": "Si Si O O O Si O Si Si O O Si O O Si O O O O O O Si O O Si Si Si Si O O O Si O O O O Si O Si O O O O O Si O O O Si O O Si O Si O O Si O O O Si O Si O O O O O Si O Si O O O O Hf O Hf O Hf O O Hf O Hf Hf O O Hf O O O Hf O Hf O Hf O O O Hf O Hf O Hf Hf O Hf O O O O O O O O O O O O Hf O O O O Hf Hf O O Hf O O O Hf Hf Hf O Hf O O Hf O O O O O V O O O O V O O O O O O Ta V O O O O O O V V O O Ta V", "tags": "0110110001000111101101101011110110011101111111001001001110100000110001002121111122221222211212122111112211122121112121212212121212222122211122111111111111111111111111111111", "positions_angstrom": [[5.265, 9.789, 6.253], [7.548, 5.776, 9.26], [1.281, 6.134, 13.586], [4.364, 3.748, 6.658], [8.658, 5.369, 10.394], [1.334, 4.857, 12.64], [2.082, 4.79, 7.309], [4.171, 7.804, 8.267], [0.012, 1.104, 6.98], [3.923, 9.919, 11.871], [4.382, 6.175, 7.986], [0.307, 8.926, 5.989], [2.952, 1.602, 7.463], [9.833, 1.544, 13.195], [9.285, 8.455, 11.357], [8.113, 3.484, 13.1], [6.632, 5.483, 12.3], [5.263, 8.869, 7.631], [9.773, 3.102, 11.052], [9.359, 10.074, 11.506], [6.665, 4.502, 8.779], [3.995, 8.358, 11.445], [1.796, 2.933, 9.2], [0.81, 10.486, 6.092], [10.263, 0.092, 12.735], [8.231, 9.89, 6.226], [1.39, 7.637, 13.062], [6.646, 6.96, 11.668], [2.866, 4.403, 12.571], [1.36, 0.075, 12.374], [0.596, 0.721, 8.478], [6.74, 3.873, 12.355], [0.298, 3.84, 13.335], [3.448, 6.298, 5.618], [4.139, 8.991, 5.327], [7.965, 7.825, 12.034], [2.762, 0.502, 11.622], [6.825, 3.1, 10.9], [2.056, 1.378, 8.796], [2.69, 7.717, 12.133], [9.39, 8.152, 9.794], [9.672, 9.76, 14.041], [6.576, 6.814, 10.042], [5.315, 3.364, 12.966], [10.04, 4.538, 10.342], [3.265, 1.94, 12.1], [1.498, 8.148, 5.198], [10.365, 4.466, 8.785], [9.586, 3.014, 12.666], [6.758, 9.815, 5.567], [2.825, 8.132, 7.408], [5.798, 3.46, 9.692], [8.307, 6.558, 8.078], [2.994, 7.885, 5.801], [3.97, 8.098, 9.842], [2.645, 0.524, 10.004], [3.979, 3.387, 12.03], [8.932, 0.849, 6.617], [0.098, 7.96, 12.158], [9.318, 9.075, 5.3], [3.603, 5.219, 6.878], [0.397, 2.699, 6.87], [4.455, 2.186, 7.265], [5.073, 0.924, 6.428], [4.444, 3.88, 10.529], [0.759, 5.232, 11.156], [5.297, 2.321, 8.664], [10.45, 8.149, 7.407], [1.056, 3.74, 7.979], [5.327, 7.759, 12.109], [9.045, 8.014, 8.237], [8.076, 9.159, 7.659], [2.075, 5.699, 24.742], [1.851, 4.489, 17.738], [9.071, 5.699, 24.739], [9.227, 8.498, 19.472], [9.123, 7.054, 20.931], [3.924, 6.217, 20.771], [1.97, 8.48, 17.173], [7.317, 0.49, 20.414], [9.064, 2.89, 24.798], [2.07, 0.449, 24.748], [0.322, 1.741, 24.376], [0.326, 0.487, 22.793], [8.646, 3.466, 19.544], [9.077, 9.578, 23.279], [9.076, 0.45, 24.75], [0.321, 3.213, 22.99], [3.823, 6.989, 24.375], [10.296, 0.588, 16.678], [5.53, 4.734, 21.128], [5.572, 8.139, 24.802], [7.142, 6.309, 20.773], [5.568, 0.448, 24.735], [2.049, 8.506, 19.324], [7.331, 0.482, 22.792], [2.074, 4.326, 23.271], [9.163, 4.468, 21.19], [1.986, 4.542, 21.02], [2.439, 1.195, 16.287], [5.579, 3.599, 19.24], [5.611, 10.12, 21.174], [9.068, 4.324, 23.273], [7.309, 5.735, 22.793], [0.316, 5.88, 20.644], [3.862, 0.55, 20.658], [5.492, 7.328, 21.051], [5.566, 4.329, 23.275], [2.075, 2.891, 24.799], [5.438, 1.646, 16.121], [2.073, 8.141, 24.801], [6.933, 2.422, 20.291], [2.189, 9.727, 21.12], [3.971, 2.541, 18.101], [7.327, 8.459, 22.99], [9.318, 1.689, 20.198], [5.568, 5.697, 24.753], [9.019, 9.772, 21.11], [3.811, 0.48, 22.787], [9.884, 8.559, 16.555], [5.574, 9.57, 23.272], [5.565, 2.889, 24.799], [2.06, 7.101, 20.842], [3.824, 8.456, 22.982], [3.067, 10.38, 18.839], [3.818, 1.74, 24.369], [2.547, 3.262, 19.506], [3.82, 3.203, 22.974], [5.542, 4.677, 17.339], [7.322, 6.988, 24.377], [0.326, 8.459, 22.98], [0.327, 5.736, 22.788], [7.315, 3.209, 22.98], [0.4, 0.609, 20.677], [0.326, 6.993, 24.371], [2.074, 9.577, 23.273], [3.827, 5.732, 22.791], [6.346, 8.991, 17.844], [10.325, 4.552, 18.993], [3.831, 7.416, 18.869], [7.318, 1.743, 24.371], [9.078, 8.139, 24.802], [0.374, 9.765, 19.21], [8.091, 1.316, 15.473], [7.234, 4.912, 19.328], [7.35, 9.244, 16.125], [0.906, 7.901, 16.088], [3.54, 6.229, 16.33], [7.355, 7.729, 19.204], [5.575, 0.361, 18.776], [1.977, 1.782, 20.796], [0.948, 1.793, 16.855], [7.471, 6.404, 15.107], [0.62, 6.19, 16.201], [6.028, 7.015, 17.165], [0.12, 3.301, 16.287], [3.926, 4.94, 19.172], [7.002, 3.914, 15.451], [8.906, 10.11, 15.711], [6.944, 2.428, 16.221], [1.427, 8.452, 14.485], [4.701, 9.544, 16.735], [0.344, 7.232, 19.027], [4.271, 2.49, 20.446], [1.081, 2.032, 18.498], [7.392, 2.698, 17.843], [0.313, 4.792, 17.218], [7.209, 5.563, 16.418], [8.75, 5.264, 17.104], [7.998, 10.06, 18.671], [4.142, 0.694, 17.369], [4.486, 6.142, 17.588]]}, "structure_after_r2SCAN": {"cell_angstrom": [10.5, 10.5, 30.0], "elements": "Si Si O O O Si O Si Si O O Si O O Si O O O O O O Si O O Si Si Si Si O O O Si O O O O Si O Si O O O O O Si O O O Si O O Si O Si O O Si O O O Si O Si O O O O O Si O Si O O O O Hf O Hf O Hf O O Hf O Hf Hf O O Hf O O O Hf O Hf O Hf O O O Hf O Hf O Hf Hf O Hf O O O O O O O O O O O O Hf O O O O Hf Hf O O Hf O O O Hf Hf Hf O Hf O O Hf O O O O O V O O O O V O O O O O O Ta V O O O O O O V V O O Ta V", "tags": "0110110001000111101101101011110110011101111111001001001110100000110001002121111122221222211212122111112211122121112121212212121212222122211122111111111111111111111111111111", "positions_angstrom": [[5.265, 9.789, 6.253], [7.547, 5.776, 9.258], [1.293, 6.141, 13.644], [4.364, 3.748, 6.658], [8.647, 5.368, 10.384], [1.27, 4.872, 12.68], [2.082, 4.79, 7.309], [4.171, 7.804, 8.267], [0.012, 1.104, 6.98], [3.945, 9.886, 11.861], [4.382, 6.175, 7.986], [0.307, 8.926, 5.989], [2.952, 1.602, 7.463], [9.835, 1.54, 13.133], [9.394, 8.417, 11.389], [8.042, 3.413, 13.132], [6.67, 5.486, 12.321], [5.263, 8.869, 7.631], [9.738, 3.123, 11.063], [9.388, 10.025, 11.595], [6.665, 4.502, 8.779], [4.059, 8.328, 11.446], [1.792, 2.93, 9.203], [0.81, 10.486, 6.092], [10.352, 0.1, 12.753], [8.231, 9.89, 6.226], [1.536, 7.631, 13.116], [6.719, 6.957, 11.676], [2.781, 4.351, 12.562], [1.421, 0.126, 12.316], [0.596, 0.721, 8.478], [6.708, 3.874, 12.367], [0.203, 3.885, 13.372], [3.448, 6.298, 5.618], [4.139, 8.991, 5.327], [8.084, 7.739, 12.047], [2.825, 0.497, 11.579], [6.784, 3.102, 10.911], [2.056, 1.378, 8.796], [2.784, 7.599, 12.099], [9.435, 8.151, 9.802], [10.04, 9.822, 14.164], [6.596, 6.818, 10.052], [5.268, 3.434, 12.978], [10.029, 4.545, 10.346], [3.354, 1.926, 12.044], [1.498, 8.148, 5.198], [10.365, 4.466, 8.785], [9.536, 3.015, 12.677], [6.758, 9.815, 5.567], [2.825, 8.132, 7.408], [5.779, 3.473, 9.692], [8.307, 6.558, 8.078], [2.994, 7.885, 5.801], [4.013, 8.09, 9.84], [2.698, 0.514, 9.963], [3.955, 3.416, 12.016], [8.932, 0.849, 6.617], [0.23, 8.006, 12.221], [9.318, 9.075, 5.3], [3.603, 5.219, 6.878], [0.397, 2.699, 6.87], [4.455, 2.186, 7.265], [5.073, 0.924, 6.428], [4.428, 3.929, 10.517], [0.711, 5.258, 11.191], [5.297, 2.321, 8.664], [10.45, 8.149, 7.407], [1.056, 3.74, 7.979], [5.421, 7.796, 12.111], [9.045, 8.014, 8.237], [8.076, 9.159, 7.659], [2.778, 5.924, 25.088], [2.521, 4.679, 18.072], [9.774, 5.924, 25.084], [9.908, 8.698, 19.862], [9.83, 7.268, 21.304], [4.617, 6.445, 21.109], [2.598, 8.686, 17.341], [8.044, 0.728, 20.866], [9.767, 3.115, 25.144], [2.773, 0.674, 25.094], [1.025, 1.966, 24.722], [1.029, 0.712, 23.138], [9.356, 3.648, 19.911], [9.781, 9.803, 23.624], [9.779, 0.675, 25.096], [1.024, 3.438, 23.336], [4.526, 7.214, 24.72], [11.007, 0.691, 16.876], [6.232, 4.947, 21.456], [6.276, 8.364, 25.147], [7.86, 6.473, 21.096], [6.272, 0.673, 25.08], [2.72, 8.728, 19.568], [8.034, 0.707, 23.138], [2.777, 4.551, 23.617], [9.841, 4.703, 21.528], [2.682, 4.77, 21.344], [3.126, 1.44, 16.647], [6.25, 3.817, 19.578], [6.302, 10.343, 21.518], [9.771, 4.549, 23.618], [8.012, 5.96, 23.138], [1.017, 6.101, 20.964], [4.536, 0.763, 20.996], [6.212, 7.524, 21.349], [6.269, 4.554, 23.621], [2.778, 3.116, 25.145], [6.206, 1.868, 16.519], [2.776, 8.366, 25.146], [7.61, 2.638, 20.586], [2.872, 9.942, 21.441], [4.638, 2.783, 18.434], [8.03, 8.684, 23.335], [9.995, 1.903, 20.663], [6.271, 5.922, 25.099], [9.751, 9.98, 21.493], [4.514, 0.705, 23.133], [10.563, 8.651, 16.625], [6.277, 9.795, 23.617], [6.269, 3.114, 25.145], [2.755, 7.335, 21.112], [4.527, 8.68, 23.327], [3.742, 10.593, 19.162], [4.521, 1.964, 24.714], [3.219, 3.463, 19.836], [4.523, 3.428, 23.32], [6.25, 4.886, 17.656], [8.025, 7.213, 24.722], [1.029, 8.684, 23.325], [1.03, 5.961, 23.133], [8.019, 3.434, 23.326], [1.104, 0.797, 21.022], [1.029, 7.218, 24.716], [2.778, 9.802, 23.619], [4.53, 5.957, 23.136], [7.002, 9.195, 18.264], [10.989, 4.771, 19.306], [4.542, 7.655, 19.158], [8.022, 1.968, 24.716], [9.781, 8.364, 25.148], [1.039, 9.973, 19.528], [8.829, 1.501, 15.7], [7.945, 5.087, 19.631], [8.064, 9.498, 16.598], [1.592, 8.024, 16.222], [4.215, 6.42, 16.674], [8.088, 7.865, 19.512], [6.223, 0.602, 19.119], [2.663, 1.998, 21.13], [1.608, 1.946, 17.189], [8.063, 6.604, 15.389], [1.38, 6.325, 16.445], [6.712, 7.245, 17.481], [0.805, 3.47, 16.619], [4.614, 5.173, 19.503], [7.765, 4.112, 15.79], [9.574, 10.26, 15.93], [7.742, 2.615, 16.534], [1.877, 8.452, 14.5], [5.406, 9.766, 17.074], [1.011, 7.44, 19.336], [4.943, 2.709, 20.782], [1.69, 2.194, 18.838], [8.287, 2.855, 18.12], [0.992, 4.979, 17.524], [7.9, 5.79, 16.732], [9.483, 5.556, 17.347], [8.618, 10.249, 19.162], [4.87, 0.922, 17.705], [5.186, 6.356, 17.915]]}, "run_times": ["melt and quench of 2 cells with the learned potential PET-MAD, 64 runs (172 atoms): 4,335 to 5,712 s each on 4 vCPUs (AMD EPYC).", "r²SCAN relaxation, 128 runs (172 atoms): 114 to 1,247 s each on 16 vCPUs (AMD EPYC, Intel Xeon).", "HSE06 single point, 4 runs (172 atoms): 740 to 2,369 s each on 16 vCPUs (AMD EPYC, Intel Xeon)."]}